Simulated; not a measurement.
{"formula": "Ba3PdAu3", "space_group": "Imm2", "property": "plasma frequency and Fermi velocity", "method": {"name": "r²SCAN", "program": "The DFT code and BoltzTraP2 26.3.1", "known_error": "In our tests on 28 metals, its plasma frequencies missed the measured ones by 13% in the median and were mostly too high, most of all in the magnets Fe and FeSn, at 1.7 and 2.6 times the measured."}, "notes": ["BoltzTraP2 interpolated the bands from 3017 irreducible k-points. The sums over the Fermi surface are at 300 K, without spin–orbit coupling. The plasma frequency is Drude's, unscreened. All electrons are taken to have one mean free path λ, which isn't calculated. Correlations that make electrons heavier are left out."], "values": {"plasma_frequency_eV": 2.74, "rms_fermi_velocity_1e5_m_per_s": 4.11, "resistivity_times_mean_free_path_1e-16_ohm_m2": 30.2, "lowest_plasma_frequency_eV": 2.48, "highest_plasma_frequency_eV": 2.99, "resistivity_times_mean_free_path_along_best_axis_1e-16_ohm_m2": 27.1, "resistivity_times_mean_free_path_along_worst_axis_1e-16_ohm_m2": 33.2}, "structure": {"cell": {"a": 4.405, "b": 4.744, "c": 20.732}, "sites": [["Ba", "2a", 0, 0, 0], ["Ba", "2a", 0, 0, 0.3633], ["Ba", "2b", 0, 0.5, 0.1759], ["Pd", "2b", 0, 0.5, 0.6113], ["Au", "2a", 0, 0, 0.5373], ["Au", "2a", 0, 0, 0.8266], ["Au", "2b", 0, 0.5, 0.7418]], "relaxed_in": "r²SCAN", "starting_structure": "a calculated one from the Alexandria database"}, "ground_state": {"method": "r²SCAN", "program": "dft", "energy_above_hull_meV_per_atom": 12, "magnetic_order": "none"}, "notes_on_the_results": {"notes": ["The plasma frequency is 2.99 eV along b, 2.72 along a and 2.48 along c, with a root mean square of 2.74. On their own k-mesh, these sums have 0.52 states per eV and atom at the Fermi level.", "The resistivity times λ is 27.1 × 10⁻¹⁶ Ω m² along b, 30.8 along a and 33.2 along c, with a harmonic mean of 30.2."]}, "run_times": {"this_property": ["r²SCAN single point with band energies (7 atoms, 200 k-points, bands at 73 k-points): 33 s on 4 vCPUs (AMD EPYC).", "r²SCAN single point with band energies, 10 runs (7 atoms, 200 k-points): from 20 s (bands at 192 k-points) to 44 s (bands at 1,163 k-points) on 16 vCPUs (AMD EPYC), summing to 4.8 min.", "BoltzTraP2, band interpolation and Boltzmann transport, 5 runs (7 atoms, 5 bands): from 4 s (73 irreducible k-points) to 77 s (3,017 irreducible k-points) on 4 vCPUs (AMD EPYC), summing to 1.7 min.", "Together these used 86 vCPU-minutes."]}}